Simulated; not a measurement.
{"formula": "Mg5Pd2Sn4", "space_group": "Pbam", "property": "orbital make-up of the electronic states", "method": {"name": "r²SCAN, with Löwdin's projections of the states", "program": "our DFT code", "known_error": "In our tests on 61 crystals, our DFT code and VASP agreed within 0.05 eV on a centre and 1 point on a share nine times in ten, but another choice of orbitals often changes a share by 10 to 60% of itself, and typically moves a centre by 0.1 eV, or by 0.3 for an early metal's d and 0.7 for a metal's p."}, "notes": ["Our DFT code projects the states on free atoms' orbitals, made orthogonal by Löwdin's method, and our own script averages over energy, so counts and shares are approximate.", "A shell's centre is the mean energy of the middle 80% of its filled states, over all its element's atoms, and its marks are the means around their 10% and 90% points. Its count includes its share of the bonds, so a formally empty shell has one too.", "Energies are from the Fermi level, and states are counted down to −12 eV, or −17 for Sn 5s and Sn 5p. A shell may have gaps between its marks, so its centre is a mean and needn't be a level. Weight in a distant band can pull a mark far out, and the centre too.", "Densities of states are of both spins, and are converged to about 5%, except beside narrow peaks and in dips. Those at the Fermi level are averaged over about 0.1 eV, so beside a steep edge they take in its tail.", "The rest of the states lies in shells that aren't named, such as most elements' outer s, or in no orbital, as between the atoms. Most metals' empty p shells aren't projected on, so their neighbours' counts and shares take in part of that weight.", "These states are calculated without spin–orbit coupling, which would split Sn 5p.", "The remaining notes are on the crystal's structure and ground state.", "r²SCAN puts grey tin, the reference for Sn, about 0.1 eV per atom too far below white tin, the metal (against the real difference in Mehl et al., arXiv:2010.07168). So a metal's formation energy can be about 0.1 eV too high for each Sn atom, as our fit to measured intermetallics also finds, with a wide scatter. That changes its energy above the hull only where elemental Sn is a competing phase."], "values": {"filled_shells": {"Pd 4d": {"electrons_per_atom": 9.6, "centre_eV": -3.44, "lower_mark_eV": -4.4, "upper_mark_eV": -2.2}, "Sn 5s": {"electrons_per_atom": 1.7, "centre_eV": -7.32, "lower_mark_eV": -9.7, "upper_mark_eV": -2.2}, "Sn 5p": {"electrons_per_atom": 3.4, "centre_eV": -3.06, "lower_mark_eV": -6.4, "upper_mark_eV": -0.6}}, "states_at_the_fermi_level_per_eV_per_atom": 0.29, "mean_states_per_eV_per_atom_in_ranges_from_the_fermi_level": {"−1.5 to 0 eV": 0.36, "−0.3 to 0 eV": 0.3, "0 to 0.3 eV": 0.29, "0 to 1.5 eV": 0.33}, "shares_at_the_fermi_level_percent": {"Sn 5p": 55, "Sn 5s": 8, "Pd 4d": 7, "the rest": 30}, "states_at_the_fermi_level_per_eV_per_atom_of_its_element": {"Pd 4d": 0.11, "Sn 5s": 0.061, "Sn 5p": 0.44}}, "structure": {"cell": {"a": 7.78, "b": 17.149, "c": 3.393}, "sites": [["Mg", "2a", 0, 0, 0], ["Mg", "4g", 0.122, 0.4169, 0], ["Mg", "4g", 0.2253, 0.2208, 0], ["Pd", "4h", 0.0088, 0.3043, 0.5], ["Sn", "4h", 0.093, 0.8491, 0.5], ["Sn", "4h", 0.2039, 0.5659, 0.5]], "relaxed_in": "r²SCAN", "starting_structure": "a calculated one from the Alexandria database"}, "ground_state": {"method": "r²SCAN", "program": "our DFT code", "energy_above_hull_meV_per_atom": 62, "magnetic_order": "none"}, "notes_on_the_results": {"notes": ["Within 1.5 eV of the Fermi level the density of states, per eV and atom and averaged over about 0.1 eV, is highest (0.45) at −1.45 eV. Within 1.5 eV of the Fermi level it is lowest (0.29) at +0.15 eV."]}, "run_times": {"this_property": ["Our DFT code, r²SCAN single point with density of states (22 atoms, 165 k-points, 684-point k-mesh for the density of states): 2.8 min on 16 vCPUs (Intel Xeon)."]}}